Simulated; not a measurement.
{"material": "amorphous Si₆₀H₂₃B₁₇ at 2.152 g/cm³", "family": "covalent amorphous films", "design": {"base": "Si", "second": "B", "second_percent": 17, "third": "H", "third_percent": 23, "fourth": null, "fourth_percent": 0, "packing": 97}, "nominal_atomic_percent": {"B": 17.0, "H": 23.0, "Si": 60.0}, "method": "One cell of this glass, which learned potentials quenched from the melt and DFT then relaxed. One cell's values scatter about the glass's. Springs hindered gas molecules from forming while it was hot, and where there is Si they also hinder any O from bonding to C or H. The density is an input. So fast a quench leaves far more dangling bonds than a real film has, and the composition may really crystallise or unmix. VASP then calculated the cells in r²SCAN+rVV10 at one k-point, without spin. A cell counts as relaxed if no force is over 0.15 eV/Å. A learned potential proposes how the ions follow a strain or a field, and directions in which it slides are pinned. That can leave one cell's modulus a fifth too high. The moduli are Voigt's averages, an upper bound. Neighbours are counted within 0.4 Å of the sum of their covalent radii but not across four-membered rings, and their means are over the atoms other than hydrogen. The mean bond length averages each kind of bond's median, and leaves out bonds to hydrogen. The formation energy is from the elements' crystals and molecules, whose runs had their own cutoff and k-meshes, with no correction. The electrons' responses are plain r²SCAN's. The spectrum is of independent electrons on a finer mesh, with the empty bands raised by HSE06's shift. The index is at 633 nm, from ε∞ in a finite field, with that spectrum's dispersion. A defect's absorption can pull a cell's index below √ε∞.", "check_against_measurements": {"summary": "Against measurements on deposited films, at their measured densities, this method's mean error, and its root-mean-square error in a change, were: Young's modulus 15% high and 31% (9 cases, and 4 with no value); index 31% high and 76% (10 cases, and 7 with no value); dielectric constant κ 4% low and 23% (13 cases, and 1 with no value). Over amorphous materials of all sorts, they were 1% high and 2% for 50 bond lengths, and 1% high and 13% for 53 coordination numbers. The index did no better than predicting no change. No formation energy or thermal conductivity was compared.", "properties": {"Young's modulus": {"bar": "missed, with an error in a change of 31%, against a bar of 22% and 143% for predicting no change", "least_change_taken_as_resolved": "37%"}, "dielectric constant κ": {"bar": "missed, with an error in a change of 23%, against a bar of 15% and 40% for predicting no change", "least_change_taken_as_resolved": "27%"}, "mean bond length": {"bar": "missed, with an error in a change of 2.7% among films, against a bar of 2% and 22% for predicting no change", "least_change_taken_as_resolved": "4%"}, "mean coordination number": {"bar": "missed, with an error in a change of 13% (15% among films), against a bar of 10% and 69% for predicting no change", "least_change_taken_as_resolved": "17%"}}, "failed": {"refractive index": "an error in a change of 76%, against a bar of 3.5% and 18% for predicting no change"}}, "atoms_in_the_cell": {"B": 21, "H": 27, "Si": 72}, "density_g_per_cm3": 2.152, "youngs_modulus_gpa": 103.787, "mean_coordination": 4.355, "mean_bond_length_angstrom": 2.194, "formation_energy_ev_per_atom": 0.208, "pressure_gpa": 1.763, "bulk_modulus_gpa": 69.601, "shear_modulus_gpa": 41.466, "electronic_dielectric_constant": 12.107, "hse06_gap_between_levels_at_gamma_ev": 1.09, "failures": [], "structure_from_the_learned_potential": {"cubic_cell_side_angstrom": 12.066, "positions_angstrom": {"B": [[7.881, 8.639, 11.126], [8.605, 5.612, 3.406], [2.447, 3.129, 8.053], [2.277, 7.298, 8.211], [8.378, 11.588, 10.777], [8.87, 10.698, 9.345], [6.28, 9.539, 11.154], [6.583, 11.295, 10.953], [6.03, 10.31, 9.61], [2.164, 8.944, 8.35], [6.459, 4.141, 12.035], [6.805, 8.727, 9.7], [8.121, 4.041, 3.725], [9.227, 9.926, 10.893], [1.058, 1.892, 5.209], [6.851, 5.052, 3.34], [7.44, 9.963, 8.624], [2.973, 8.246, 7.024], [8.575, 8.956, 9.548], [6.567, 3.593, 4.42], [7.29, 11.532, 9.389]], "H": [[6.628, 4.038, 5.654], [1.355, 9.799, 8.207], [8.048, 7.614, 11.717], [7.345, 4.935, 11.833], [7.102, 0.444, 8.738], [1.646, 8.405, 0.927], [4.93, 10.406, 9.178], [5.939, 2.677, 9.455], [4.204, 5.337, 1.539], [3.489, 9.787, 0.501], [2.657, 11.149, 9.029], [1.881, 7.099, 2.869], [7.397, 2.042, 1.852], [9.742, 11.094, 8.637], [6.347, 5.87, 4.049], [5.358, 9.151, 11.79], [4.435, 0.472, 8.559], [6.995, 2.481, 4.311], [4.068, 2.379, 1.533], [2.854, 10.465, 11.254], [9.775, 0.51, 2.06], [4.887, 7.457, 0.884], [3.054, 2.795, 9.077], [9.383, 5.399, 2.517], [9.273, 8.146, 9.028], [5.623, 4.065, 11.179], [8.663, 3.205, 3.077]], "Si": [[8.931, 8.244, 6.112], [0.126, 11.858, 10.532], [4.565, 1.023, 3.82], [9.578, 5.083, 9.605], [4.228, 7.053, 11.131], [0.597, 3.589, 8.651], [11.759, 10.744, 6.308], [1.039, 3.829, 4.574], [8.936, 1.403, 11.241], [0.07, 7.809, 10.604], [4.767, 3.324, 3.507], [1.5, 0.761, 2.008], [9.558, 2.326, 5.959], [9.69, 11.206, 2.676], [12.047, 7.398, 4.859], [5.771, 7.02, 9.432], [3.961, 6.828, 4.229], [7.405, 5.511, 8.841], [10.12, 11.662, 4.881], [1.884, 1.471, 7.052], [2.227, 8.084, 5.176], [1.545, 6.999, 1.414], [1.788, 3.774, 0.465], [7.771, 10.329, 0.207], [4.828, 7.975, 2.389], [0.252, 7.393, 8.33], [2.368, 8.025, 10.151], [11.17, 1.664, 11.792], [3.698, 4.292, 6.984], [11.464, 5.229, 5.597], [3.691, 9.977, 1.953], [1.461, 10.573, 2.569], [5.754, 0.872, 5.807], [6.976, 3.25, 8.536], [5.799, 9.363, 5.449], [11.454, 6.045, 1.54], [11.556, 1.934, 2.097], [5.602, 7.088, 5.948], [11.257, 1.578, 4.472], [8.719, 7.556, 3.841], [3.123, 5.61, 0.422], [0.065, 0.226, 8.109], [0.125, 3.677, 10.952], [9.16, 4.712, 5.372], [9.12, 2.752, 9.365], [3.952, 0.159, 7.174], [5.257, 11.781, 2.029], [5.772, 4.487, 1.751], [11.351, 5.335, 7.962], [2.993, 1.865, 0.625], [5.72, 3.072, 6.59], [3.214, 4.654, 4.691], [7.799, 6.251, 6.646], [2.454, 11.631, 10.421], [3.833, 1.384, 10.651], [11.179, 9.834, 11.404], [6.773, 8.778, 3.35], [10.835, 7.864, 2.866], [3.707, 10.006, 6.388], [11.08, 5.769, 11.309], [7.138, 2.296, 0.399], [8.122, 0.298, 5.965], [5.58, 0.617, 11.93], [2.302, 0.698, 4.212], [1.693, 10.502, 4.965], [7.395, 10.758, 2.405], [7.621, 10.107, 6.677], [11.39, 9.839, 1.73], [0.384, 4.065, 2.321], [10.852, 2.157, 7.918], [11.163, 8.542, 6.661], [4.143, 6.543, 7.741]]}}, "structure_relaxed_by_dft": {"cubic_cell_side_angstrom": 12.066, "positions_angstrom": {"B": [[7.882, 8.586, 11.147], [8.555, 5.632, 3.42], [2.219, 3.172, 7.706], [2.221, 7.341, 8.158], [8.378, 11.547, 10.803], [8.886, 10.66, 9.372], [6.262, 9.48, 11.157], [6.57, 11.259, 10.954], [6.037, 10.265, 9.609], [2.335, 9.046, 8.312], [6.458, 4.166, 12.027], [6.818, 8.687, 9.707], [8.086, 4.047, 3.719], [9.217, 9.89, 10.927], [1.093, 1.92, 5.251], [6.756, 5.046, 3.361], [7.465, 9.919, 8.639], [3.006, 8.236, 6.985], [8.596, 8.909, 9.571], [6.546, 3.61, 4.486], [7.304, 11.493, 9.398]], "H": [[6.605, 4.136, 5.679], [1.48, 9.861, 8.132], [8.062, 7.568, 11.751], [7.322, 4.995, 11.834], [7.125, 0.409, 8.738], [1.567, 8.443, 0.991], [4.941, 10.333, 9.15], [5.992, 2.611, 9.446], [4.207, 5.408, 1.57], [3.487, 9.646, 0.403], [2.699, 11.161, 9.034], [1.892, 7.037, 2.868], [7.379, 1.99, 1.85], [9.773, 11.057, 8.673], [6.308, 5.909, 4.065], [5.339, 9.064, 11.781], [4.568, 0.325, 8.538], [7.031, 2.512, 4.41], [4.119, 2.362, 1.533], [2.949, 10.738, 11.358], [9.741, 0.555, 2.008], [5.182, 7.318, 1.113], [3.73, 2.609, 9.819], [9.329, 5.411, 2.517], [9.309, 8.098, 9.057], [5.623, 4.042, 11.165], [8.613, 3.208, 3.06]], "Si": [[8.905, 8.237, 6.13], [0.076, 11.868, 10.512], [4.574, 1.017, 3.764], [9.533, 5.049, 9.648], [4.029, 6.917, 10.84], [0.5, 3.593, 8.611], [11.759, 10.725, 6.252], [1.043, 3.85, 4.589], [8.94, 1.371, 11.28], [0.022, 7.834, 10.564], [4.782, 3.325, 3.476], [1.46, 0.795, 1.983], [9.613, 2.403, 5.974], [9.685, 11.255, 2.636], [12.017, 7.398, 4.879], [5.787, 7.0, 9.379], [3.977, 6.846, 4.218], [7.377, 5.456, 8.852], [10.121, 11.669, 4.834], [1.933, 1.325, 7.098], [2.206, 8.073, 5.125], [1.501, 7.019, 1.423], [1.775, 3.872, 0.523], [7.743, 10.275, 0.21], [4.863, 8.003, 2.403], [0.192, 7.319, 8.304], [2.305, 8.166, 10.134], [11.174, 1.699, 11.788], [3.717, 4.267, 6.963], [11.421, 5.224, 5.599], [3.694, 9.963, 1.836], [1.477, 10.604, 2.499], [5.765, 0.844, 5.737], [6.994, 3.194, 8.509], [5.82, 9.391, 5.465], [11.409, 6.053, 1.561], [11.514, 1.952, 2.106], [5.555, 7.124, 5.96], [11.268, 1.596, 4.499], [8.703, 7.588, 3.851], [3.136, 5.689, 0.462], [0.037, 0.178, 8.074], [0.162, 3.713, 10.949], [9.12, 4.734, 5.401], [9.123, 2.694, 9.393], [4.037, 0.127, 7.164], [5.221, 11.806, 1.925], [5.727, 4.521, 1.727], [11.226, 5.327, 7.959], [2.948, 1.969, 0.718], [5.73, 3.033, 6.561], [3.227, 4.665, 4.65], [7.752, 6.27, 6.687], [2.391, 11.698, 10.38], [3.743, 1.428, 10.735], [11.17, 9.838, 11.41], [6.774, 8.838, 3.375], [10.816, 7.888, 2.871], [3.697, 10.045, 6.315], [11.075, 5.789, 11.308], [7.16, 2.319, 0.402], [8.14, 0.31, 5.959], [5.624, 0.666, 11.85], [2.305, 0.791, 4.142], [1.712, 10.494, 4.916], [7.371, 10.805, 2.388], [7.626, 10.133, 6.709], [11.389, 9.857, 1.727], [0.331, 4.087, 2.348], [10.832, 2.106, 7.948], [11.151, 8.548, 6.675], [4.119, 6.493, 7.75]]}}, "run_times": ["melt and quenches on learned NEPs in LAMMPS, and an anneal on PET-MAD-S 1.6, 6 runs (120 atoms): 5,588 to 5,817 s each on 4 vCPUs (AMD EPYC).", "r²SCAN+rVV10 relaxation in VASP, 6 runs (120 atoms): 369 to 1,317 s each on 16 vCPUs (AMD EPYC).", "r²SCAN response to a field in VASP, with no result, 3 runs: 59 to 72 s each on 16 vCPUs (AMD EPYC).", "r²SCAN+rVV10 elastic constants in VASP, 6 runs (120 atoms): 654 to 1,282 s each on 16 vCPUs (AMD EPYC, Intel Xeon).", "HSE06 levels in VASP, 4 runs (120 atoms): 93 to 110 s each on 16 vCPUs (AMD EPYC).", "r²SCAN optical spectrum in VASP, 4 runs (120 atoms): 398 to 466 s each on 16 vCPUs (AMD EPYC).", "r²SCAN response to a field in VASP (120 atoms): 1,445 s on 16 vCPUs (AMD EPYC).", "r²SCAN+rVV10 force constants in VASP (120 atoms): 623 s on 16 vCPUs (AMD EPYC)."]}